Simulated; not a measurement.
{"formula": "TmTe", "space_group": "Fm-3m", "property": "a calculation that gave no result", "of": "the electronic and static permittivities, Born charges and optical vibrations at Γ", "method": {"name": "the dielectric response, starting from the crystal as relaxed in HSE06", "program": "our DFT code", "in_general": "Perturbation theory gives the electronic permittivity and, except in most magnets, the Born charges. Where it can't take the ground state's functional, another stands in. Harmonic vibrations give the ions' part. Against measurements, r²SCAN's electronic permittivity was typically 5% off (HSE06's 2%), at worst 31% high or 66% low, and the top frequency 3%. Across 120 crystals, r²SCAN's static permittivity was typically 4% off below 20, and 21% above. Our DFT code gives the electrons' response and force constants. A repeat uses VASP. Our own scripts take slopes where runs give only forces or Berry phases, impose symmetry and sum rules, find the modes, and apply Gonze and Lee's formulas.", "caveats": ["Its ground states have the 4f electrons of Tm in the valence, without multiplets, so a moment is a spin moment alone. The real Tm²⁺ ion also has a larger orbital moment."]}, "notes": ["Its times may leave out other runs that it had begun."], "structure": {"cell": {"a": 6.413}, "sites": [["Tm", "4a", 0, 0, 0], ["Te", "4b", 0.5, 0.5, 0.5]], "relaxed_in": "HSE06", "starting_structure": "a measured one from the Crystallography Open Database"}, "notes_on_the_results": {"notes": ["The electrons, or their response, did not reach self-consistency."]}, "run_times": {"this_calculation": ["Our DFT code, HSE06 DFPT Γ-point phonons with their ground state (8 atoms, 18 k-points, spin-polarised): 11 min on 32 vCPUs (AMD EPYC).", "Our DFT code, HSE06 single point (8 atoms, 36 k-points, spin-polarised): 3.8 min on 16 vCPUs (AMD EPYC).", "Our DFT code, HSE06 DFPT permittivity and Born charges with their ground state, stopped by an error, 2 runs (8 atoms, 36 k-points, spin-polarised): 10 to 12 min each on 32 vCPUs (AMD EPYC).", "Together these used 19 vCPU-hours."]}}